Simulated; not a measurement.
{"formula": "CsK2Mn(PO4)2", "space_group": "C2/m", "property": "altermagnetism and spin splitting", "method": {"name": "r²SCAN+U (U = 1.7 eV on Mn)", "program": "dft", "known_error": "Its classing of a given order agreed with a second analysis for all 137 antiferromagnets in our tests, so it is as sure as the calculated order and structure."}, "notes": ["These values belong to the calculated collinear order, which may well not be the real one, and another order would have others.", "The remaining notes are on the crystal's structure and ground state.", "In our tests on oxides, the gap in r²SCAN with a U missed measured ones by 0.5 eV on average, and was about as often too wide as too narrow.", "r²SCAN+U can choose the wrong magnetic order, or give one to a crystal that really has none."], "structure": {"cell": {"a": 9.59, "b": 5.258, "c": 7.948, "beta": 91.5}, "sites": [["Cs", "2a", 0, 0, 0], ["K", "4i", 0.3124, 0, 0.752], ["Mn", "2c", 0, 0, 0.5], ["P", "4i", 0.3532, 0, 0.2995], ["O", "4i", 0.2212, 0, 0.4012], ["O", "4i", 0.3233, 0, 0.1106], ["O", "8j", 0.0552, 0.2589, 0.6617]], "relaxed_in": "r²SCAN+U (U = 1.7 eV on Mn)", "starting_structure": "a calculated one from the Open Quantum Materials Database"}, "values": {"is_altermagnet": false, "largest_spin_moment_within_a_sphere_μB": 3.42}, "ground_state": {"method": "r²SCAN+U", "program": "dft", "energy_above_hull_meV_per_atom": 0, "magnetic_order": "antiferromagnetic"}, "notes_on_the_results": {"notes": ["In the calculated order, spins are opposed in all of the Mn–Mn pairs at 5.26 Å and in half at 5.47 Å. The real crystal's pattern can be another.", "It isn't an altermagnet, since a translation takes one spin's atoms to the other's, which makes the two spins' bands the same at every k-point. None of the orders that were searched is one."]}}